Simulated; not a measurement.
{"formula": "NaCu3F6", "space_group": "Cmmm", "property": "plasma frequency and Fermi velocity", "method": {"name": "r²SCAN+U (U = 3 eV on Cu)", "program": "The DFT code and BoltzTraP2 26.3.1", "known_error": "In our tests on 28 metals, its plasma frequencies missed the measured ones by 13% in the median and were mostly too high, most of all in the magnets Fe and FeSn, at 1.7 and 2.6 times the measured."}, "notes": ["BoltzTraP2 interpolated the bands from 735 irreducible k-points. The sums over the Fermi surface are at 300 K, without spin–orbit coupling. The plasma frequency is Drude's, unscreened. All electrons are taken to have one mean free path λ, which isn't calculated. Correlations that make electrons heavier are left out.", "These figures depend on the U, and this method can leave a real Mott insulator metallic.", "These are the figures of the magnetic order that is given, and can change much with that order.", "The remaining notes are on the crystal's structure and ground state.", "r²SCAN+U can choose the wrong magnetic order, or give one to a crystal that really has none."], "caution": "The crystal's structure or ground state is in some doubt; see the notes after the results.", "values": {"plasma_frequency_eV": 1.15, "rms_fermi_velocity_1e5_m_per_s": 1.18, "resistivity_times_mean_free_path_1e-16_ohm_m2": 46.7, "lowest_plasma_frequency_eV": 0.9, "highest_plasma_frequency_eV": 1.35, "resistivity_times_mean_free_path_along_best_axis_1e-16_ohm_m2": 31.8, "resistivity_times_mean_free_path_along_worst_axis_1e-16_ohm_m2": 71.9, "spin_polarisation_of_current_percent": -100}, "structure": {"cell": {"a": 7.068, "b": 10.448, "c": 3.335}, "sites": [["Na", "2a", 0, 0, 0], ["Cu", "2b", 0.5, 0, 0], ["Cu", "4f", 0.25, 0.25, 0.5], ["F", "4j", 0, 0.1674, 0.5], ["F", "8p", 0.1939, 0.3741, 0]], "relaxed_in": "r²SCAN+U (U = 3 eV on Cu)", "starting_structure": "a calculated one from the Alexandria database"}, "ground_state": {"method": "r²SCAN+U", "program": "dft", "energy_above_hull_meV_per_atom": 76, "magnetic_order": "ferromagnetic"}, "notes_on_the_results": {"notes": ["The plasma frequency is 1.35 eV along a, 1.15 along b and 0.90 along c, with a root mean square of 1.15.", "The resistivity times λ is 31.8 × 10⁻¹⁶ Ω m² along a, 53.0 along b and 71.9 along c, with a harmonic mean of 46.7.", "The mean plasma frequency is 0.00 eV for the majority spin and 1.15 eV for the minority spin, which add in squares. In these sums the two spins have 0.00 and 0.45 states per eV and atom. With one relaxation time, the current's spin polarisation is 100%, in favour of the minority spin.", "The remaining notes are on the crystal's structure and ground state.", "The lowest calculated mixture of competing phases rests on the fitted energy of Cu, with which that metal's compounds are usually off by 0.1 eV for each of its atoms, and seldom by over 0.3. Alloys and other metal-rich compounds of Cu are left out in r²SCAN+U, and one of them might lower the mixture.", "The crystal comes out as a metal with its U, which suits insulators: a U favours moments, and an order of charges or orbitals that would open a gap can be missed."]}, "run_times": {"this_property": ["r²SCAN+U single point with band energies, 6 runs (10 atoms, 768 k-points, spin-polarised): from 10 s (bands at 112 k-points) to 34 s (bands at 367 k-points) on 16 vCPUs, summing to 2.5 min.", "BoltzTraP2, band interpolation and Boltzmann transport, 3 runs (10 atoms, 3 bands): from 3 s (112 irreducible k-points) to 5 s (735 irreducible k-points) on 4 vCPUs (AMD EPYC), summing to 11 s.", "Together these used 42 vCPU-minutes."]}}